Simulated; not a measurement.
{"subject": "a clean grain boundary", "material": "SnO2 (rutile)", "boundary": "(201)[010] symmetric tilt boundary", "method": "Plane-wave PAW DFT in our DFT code, at 0 K, without vibrations or spin–orbit coupling. The cell is a periodic bicrystal of 96 atoms, with two equivalent boundaries about 15 Å apart. r²SCAN relaxed its atoms (to 0.01 eV/Å, from a shaken start in place of the program's test for saddles) and its third vector, with the other two held at r²SCAN's bulk lattice. The boundary's energy is the bicrystal's excess over the perfect crystal, on the same k-points in the plane. The work of separation is the energy to part one boundary into two faces in the same repeat, so it has no plastic work and no larger reconstruction. The faces are as the cut leaves them, and may keep part of the boundary. r²SCAN relaxed the faces on a coarser mesh, and their energy is on the bicrystal's. The values in HSE06 and PBEsol are single points on r²SCAN's structures, scaled evenly to each method's own bulk volume. The bicrystal's mesh has 12 k-points (8 in HSE06), a Gaussian smearing of 0.01 eV is extrapolated to none, and the smooth cutoff's middle is 540 eV in r²SCAN, 510 eV in HSE06 and 510 eV in PBEsol. The search for lower electronic states was on for these energies.", "search": "Potentials only proposed the structures. 2,320 trials, many with annealing, varied the grains' slide and the boundary's number of atoms, in repeats of up to 2 coincidence cells, at the crystal's own composition. Most ran on the learned potential NEP89, and the learned potential PET-MAD ranked the best. The first two searches, which were independent, ended on the same energy. r²SCAN relaxed 6 candidates, and this is the lowest that ended soundly, or the simplest within 0.003 J/m² plus 0.7% of it. The cut is the weakest that the potential found among 37 flat and wavy ones, with the two weakest compared in r²SCAN.", "lab_check": "Too few measurements could be compared to pass or fail our energies of oxides' boundaries. The mean error of r²SCAN was 0.83 J/m² for 2 loosely measured polycrystals, MgO and Al₂O₃ (45% of their size). Two or three ordered boundaries stood for each.", "our_tests": "These are of samples from all our crystals. Of 62 boundaries searched again, about three times as long and from other seeds, 4 fell by 3 to 5% in energy and no other by over 1%. In 30, grains 1.7 times as thick changed the energy by 1.3% on average (at most 6.5%), and the excess volume by 0.03 Å (10% of its mean). Relaxing 13 again, with no symmetry and the program's own tolerances and test for saddles, left 12 within 0.5%, while one grain of the other transformed. On six, VASP's r²SCAN was within 3% of our DFT code's in the work of separation, and in the energy within 4%, or 0.003 J/m² for a twin of 0.02.", "doubts": ["Its work of separation is an upper bound, as a larger repeat or a further search may find a weaker cut.", "Some of these results are doubtful; see the notes after them."], "geometry": {"relation": "The upper grain is the lower one turned by 180° about the boundary's normal.", "disorientation_deg": 73, "lower_grain's_directions": {"x": "[010]", "y": "[-102]"}, "r²SCAN_lattice_constants_A": [4.76, 4.76, 3.201], "in_series": ["symmetric tilt about [010], at 107° (the tilt angle, which is 0° on (001))", "twins by 180° about the boundary's normal"]}, "boundary_energy_J_m2": {"r²SCAN": 1.957, "HSE06": 1.986, "PBEsol": 1.742}, "work_of_separation_J_m2": {"r²SCAN": 1.61, "HSE06": 1.3, "PBEsol": 1.45}, "agreement": "The methods agree on the sign of the boundary's energy, and span 12% of r²SCAN's value. The methods agree on the sign of the work of separation, and span 19% of r²SCAN's value.", "r²SCAN_plain_faces": {"about": "r²SCAN relaxed the perfect crystal's slab, 14 Å thick or more and in its smallest repeat, at the flat cut on this plane that the potential found weakest. Where the grains' planes differ, it's the mean of their two slabs. Those faces may be polar, and then lie far above the reconstructed ones that a real crystal would have. The work to those faces is the work of that cleaving less the boundary's energy.", "work_of_cleaving_the_perfect_crystal_J_m2": 3.56, "work_of_separation_to_those_faces_J_m2": 1.6}, "r²SCAN_form": {"about": "A bond joins unlike atoms within 2.58 Å, so any between like atoms go uncounted. An atom is disturbed if its nearest shells, of twelve or more atoms, lie, as a root mean square, over a tenth of the shortest bond from their places in either grain. A hole's radius is the distance from its middle to the nearest nucleus. Counts are for one boundary.", "excess_volume_A3_per_A2": 0.15, "repeat_in_coincidence_cells": 1, "repeat's_area_A2": 38.0, "the_boundary's_plane_is": "no mirror or glide plane", "disturbed_atoms_per_nm2": 71.1, "net_bonds_missing_per_nm2": 0.0, "bonds_cut_in_separation_per_nm2": 15.8, "shortest_distances_A": {"bicrystal": {"O–O": 2.44, "O–Sn": 1.99, "Sn–Sn": 3.09}, "bulk": {"O–O": 2.61, "O–Sn": 2.06, "Sn–Sn": 3.2}}, "roomiest_hole's_radius_A": {"bicrystal": 2.14, "bulk": 1.9}}, "r²SCAN_sites": {"about": "The 12 most disturbed of the boundary's unlike sites, and then the bulk's.", "columns": ["element", "height_over_the_boundary_A", "in_each_repeat", "bonds", "shortest_bond_A", "mean_bond_A", "voronoi_volume_A3", "bader_charge_e"], "rows": [["O", 0.81, 1, 3, 2.0, 2.04, 13.3, -1.28], ["Sn", 0.14, 1, 6, 2.08, 2.13, 10.6, 2.54], ["Sn", -0.53, 1, 6, 1.99, 2.07, 9.5, 2.56], ["O", -1.1, 1, 3, 2.02, 2.11, 12.3, -1.28], ["O", 1.95, 1, 3, 2.05, 2.09, 13.9, -1.28], ["O", -2.15, 1, 3, 2.02, 2.09, 14.0, -1.31], ["O", 1.04, 1, 3, 2.05, 2.09, 13.8, -1.29], ["O", -0.11, 1, 3, 2.1, 2.18, 15.5, -1.26], ["O", 1.54, 1, 3, 2.07, 2.09, 14.3, -1.27], ["O", -0.17, 1, 3, 2.0, 2.05, 13.0, -1.3], ["O", -1.57, 1, 3, 1.99, 1.99, 12.0, -1.29], ["Sn", 1.31, 1, 6, 2.0, 2.12, 9.7, 2.58], ["Sn", "bulk", null, 6, 2.06, 2.06, 9.0, 2.63], ["O", "bulk", null, 3, 2.06, 2.06, 13.6, -1.31]]}, "band_edges_eV": {"about": "The bicrystal's levels are of its sampled k-points alone, which can miss their extremes by tenths of an eV, and a level within about 0.05 eV of an edge can't be told from it. The grains' edges are the perfect crystal's, aligned by the potentials at the atoms in their middles, and where the grains differ, the edge nearer to midgap is taken, and their offset alone narrows the cell's gap. A level beyond its edge, or a gap wider than the crystal's, comes from that sampling or the thin grains, and means only that no level was found in the gap there.", "r²SCAN": {"gap": 1.53, "the_perfect_crystal's_gap": 1.78, "highest_filled_level_over_the_valence_edge": -0.02, "lowest_empty_level_over_the_conduction_edge": -0.18, "upper_grain's_edges_over_the_lower's": -0.09}, "HSE06": {"gap": 2.64, "the_perfect_crystal's_gap": 2.93, "highest_filled_level_over_the_valence_edge": -0.01, "lowest_empty_level_over_the_conduction_edge": -0.21, "upper_grain's_edges_over_the_lower's": -0.09}, "PBEsol": {"gap": 0.78, "the_perfect_crystal's_gap": 0.92, "highest_filled_level_over_the_valence_edge": -0.05, "lowest_empty_level_over_the_conduction_edge": -0.1, "upper_grain's_edges_over_the_lower's": -0.09}}, "r²SCAN_other_forms": [{"repeat_in_coincidence_cells": 1, "boundary_energy_J_m2": 1.99, "excess_volume_A3_per_A2": 0.0}, {"repeat_in_coincidence_cells": 1, "boundary_energy_J_m2": 2.004, "excess_volume_A3_per_A2": 0.18}], "r²SCAN_structure": {"about": "The relaxed bicrystal, in Cartesian Å. One boundary lies at z = 15.43, and the other at about 1.", "cell": [[4.76, 0.0, 0.0], [0.0, 7.977, 0.0], [0.873, -0.814, 30.854]], "atoms": ["Sn 4.28 2.64 0.62", "O 0.78 0.97 0.86", "O 3.22 7.06 0.93", "Sn 2.25 5.25 1.29", "O 4.05 4.54 1.85", "Sn 2.24 0.31 2.26", "O 1.19 6.59 2.32", "O 3.28 2.02 2.33", "O 1.45 4.08 2.90", "Sn 4.76 5.50 3.50", "O 3.68 7.32 3.63", "O 1.35 1.13 3.93", "Sn 2.43 2.86 4.17", "O 3.47 4.58 4.69", "O 0.97 6.33 5.09", "Sn 4.73 0.14 5.19", "O 3.79 1.95 5.39", "O 1.39 3.61 5.84", "Sn 2.38 5.39 6.25", "O 3.34 7.21 6.46", "O 0.95 0.89 6.85", "Sn 4.77 2.72 7.08", "O 3.78 4.50 7.44", "O 1.43 6.15 7.92", "Sn 2.38 0.00 8.09", "O 3.33 1.83 8.26", "O 0.98 3.47 8.74", "Sn 4.75 5.26 9.10", "O 3.81 7.08 9.33", "O 1.42 0.76 9.72", "Sn 2.38 2.58 9.93", "O 3.37 4.37 10.34", "O 0.97 6.02 10.79", "Sn 4.79 -0.14 10.99", "O 3.79 1.65 11.09", "O 1.29 3.40 11.49", "Sn 2.33 5.12 12.01", "O 3.41 6.84 12.25", "O 1.08 0.66 12.55", "Sn 4.75 2.48 12.68", "O 3.31 3.90 13.28", "O 1.48 5.95 13.85", "O 3.57 1.38 13.86", "Sn 2.52 -0.31 13.92", "O 0.71 3.44 14.33", "Sn 2.51 2.72 14.89", "O 1.54 0.92 15.25", "O 3.98 7.01 15.32", "Sn 0.48 5.33 15.56", "O 2.05 4.13 16.24", "O 3.86 2.17 16.47", "Sn 5.03 0.51 16.74", "O 1.29 6.68 16.97", "O 4.25 4.81 17.38", "Sn 2.89 3.33 17.90", "O 1.70 1.53 18.06", "O 4.13 -0.23 18.44", "Sn 5.22 6.00 18.73", "O 1.55 4.25 19.11", "O 3.83 2.49 19.47", "Sn 2.75 0.73 19.65", "O 1.82 6.91 19.95", "O 4.21 5.22 20.35", "Sn 5.23 3.44 20.67", "O 1.42 1.63 20.93", "O 3.77 -0.02 21.33", "Sn 2.83 6.15 21.60", "O 1.85 4.35 21.87", "O 4.24 2.70 22.32", "Sn 5.18 0.87 22.56", "O 1.39 7.04 22.80", "O 3.78 5.40 23.27", "Sn 2.82 3.58 23.52", "O 1.85 1.76 23.77", "O 4.24 0.12 24.24", "Sn 5.21 6.29 24.47", "O 1.39 4.47 24.71", "O 3.78 2.81 25.16", "Sn 2.81 1.01 25.43", "O 1.86 7.18 25.71", "O 4.22 5.53 26.11", "Sn 5.17 3.73 26.37", "O 1.43 1.94 26.68", "O 3.81 0.26 27.09", "Sn 2.88 6.44 27.38", "O 1.80 4.67 27.56", "O 4.08 2.91 27.92", "Sn 5.17 1.16 28.30", "O 1.51 -0.58 28.60", "O 3.94 5.64 28.97", "Sn 2.75 3.83 29.14", "O 1.39 2.36 29.65", "O 4.34 0.49 30.07", "Sn 5.37 6.65 30.29", "O 1.77 4.99 30.57", "O 3.59 3.04 30.79"]}, "notes_on_the_results": {"doubts": ["The grains are distorted even in their middles (an atom's neighbours lie up to 0.16 Å from their places), so the two boundaries interact. ", "Its other forms may differ from it only in their grains' thickness."]}, "run_times": ["search for the boundary's low forms, on the learned potential NEP89 (in LAMMPS) and the learned potential PET-MAD, 2 runs: 984 to 1,048 s each on 16 vCPUs (Intel Xeon).", "r²SCAN relaxation of the bulk, in our DFT code (6 atoms): 7 s on 16 vCPUs (AMD EPYC).", "r²SCAN relaxation of one form of the boundary, with single points of it and of the perfect crystal, in our DFT code, 6 runs (96 to 186 atoms): 65 to 396 s each on 16 vCPUs (AMD EPYC, Intel Xeon).", "r²SCAN single points of the bicrystal and the perfect crystal, in our DFT code, 3 runs (96 atoms): 11 to 14 s each on one H100.", "search for the weakest cut, on the learned potential PET-MAD (96 atoms): 149 s on 16 vCPUs (AMD EPYC).", "r²SCAN relaxation and single point of the cleaved cell, in our DFT code, 3 runs (48 to 96 atoms): 13 to 18 s each on one H100.", "HSE06 relaxation of the bulk, in our DFT code (6 atoms): 44 s on 16 vCPUs (AMD EPYC).", "HSE06 single points of the bicrystal and the perfect crystal, in our DFT code (96 atoms): 59 s on one H100.", "HSE06 single point of the cleaved cell, in our DFT code (96 atoms): 52 s on one H100.", "PBEsol relaxation of the bulk, in our DFT code (6 atoms): 8 s on 16 vCPUs (AMD EPYC).", "PBEsol single points of the bicrystal and the perfect crystal, in our DFT code (96 atoms): 12 s on one H100.", "PBEsol single point of the cleaved cell, in our DFT code (96 atoms): 16 s on one H100.", "search for the perfect crystal's weakest flat cut, on the learned potential PET-MAD (48 atoms): 57 s on 8 vCPUs (AMD EPYC)."]}